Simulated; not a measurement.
{"material": "amorphous Ca₀.₈Al₀.₂O₁.₁ on SiGe", "family": "amorphous insulators on silicon, germanium and other cubic channels", "design": {"channel": "SiGe", "host": "Ca", "guest": "Al", "share": 0.2, "nitrogen": 0}, "what": "one cell of amorphous Ca₀.₈Al₀.₂O₁.₁", "formula": "Al10Ca40O55", "method": "Quenched from the melt with the learned potential PET-MAD, which also gave the vibrations, and relaxed with its cell in r²SCAN (our DFT code). The gap with vibrations is from one snapshot, so its difference from the gap at rest is noisy. A gap is at Γ. It passes over one filled level for every 20 anions, and up to as many empty ones that are spread over fewer than ten atoms. Our DFT code is version 0.2.0, and VASP is version 6.6.1, in our patched build r10. PET-MAD gives forces in two ways, as the gradient of its energy and by a quicker direct prediction, which needn't agree with it. This cell was quenched with the gradient, and the glasses in the method's own check against measurements with the direct forces. The optical permittivity is from r²SCAN in VASP.", "check_against_measurements": {"summary": "This method failed its check, against internal photoemission from one group on 12 channels and photoemission from seven groups on silicon. Between channels, a change in the insulator's conduction edge over the channel's valence edge was 0.68 eV off (root mean square), where 0.5 was allowed and predicting no change gives 0.70. A change of insulator was 0.69 eV off for electrons, against 0.64, and 0.87 for holes, against 0.92. Without silica, both were about twice as far off as predicting no change. Against internal photoemission, the conduction edges of insulators other than silica lay 0.5 eV too low on silicon, on average, and 0.5 eV too high on germanium. Barriers for holes were 0.7 eV too high on average, and Al₂O₃'s and HfO₂'s on silicon 0.9 to 2.3 eV too high. Nine of the alloy channels weren't compared, SiGe among them. The channel's gap, which the barrier for electrons subtracts, is unchecked, as are the density, the permittivity and the bonds.", "properties": {}}, "caveats": ["By our own rule, a cell is partly crystallised if its cations' strongest Bragg peak is over half a perfect crystal's. Glassy ones have 0.15 to 0.4 of it, and some lie between.", "The hybrid's gaps of these glasses can miss those of real films by about 2 eV either way. Silica's is 9.9 eV against a measured 8.9 (Afanas'ev and Stesmans, 2000)."], "quench_ps": 13.8, "partly_crystallised": false, "density_g_cm3": 2.91, "optical_permittivity_zz": 3.118, "gap_ev": {"r2scan": 3.406, "hse06": 4.363, "dielectric_dependent_pbe0": 5.704, "dielectric_dependent_pbe0_with_vibrations": 5.568}, "cations": {"Al": {"anions_around": 4.0, "median_bond_angstrom": 1.774}, "Ca": {"anions_around": 5.325, "median_bond_angstrom": 2.347}}, "largest_force_left_ev_angstrom": 0.022, "structure_from_learned_potential": {"lattice_angstrom": [[11.686, 0.0, 0.0], [0.0, 11.686, 0.0], [0.0, 0.0, 11.686]], "sites_fractional": [["O", 0.7579, 0.2307, 0.2344], ["Al", 0.4926, 0.9393, 0.4607], ["Ca", 0.0437, 0.1489, 0.5873], ["Ca", 0.8688, 0.5805, 0.1816], ["Al", 0.3909, 0.6732, 0.3897], ["O", 0.2071, 0.5212, 0.7694], ["O", 0.2365, 0.963, 0.2447], ["Al", 0.2112, 0.3115, 0.4252], ["Ca", 0.5951, 0.563, 0.8181], ["O", 0.0625, 0.9635, 0.5033], ["Ca", 0.5403, 0.0226, 0.7242], ["O", 0.6668, 0.4634, 0.9701], ["Ca", 0.5871, 0.5958, 0.1139], ["Ca", 0.627, 0.5677, 0.3939], ["O", 0.9541, 0.4487, 0.0307], ["O", 0.5459, 0.2415, 0.9925], ["Ca", 0.8172, 0.5067, 0.6162], ["O", 0.1921, 0.7538, 0.0142], ["O", 0.5436, 0.1988, 0.6294], ["Ca", 0.7924, 0.3647, 0.0713], ["O", 0.6911, 0.4672, 0.2241], ["Ca", 0.7414, 0.0455, 0.3299], ["Ca", 0.2374, 0.8833, 0.4252], ["O", 0.9166, 0.7136, 0.0316], ["O", 0.2938, 0.2718, 0.9543], ["O", 0.5276, 0.279, 0.2939], ["O", 0.8221, 0.2213, 0.9504], ["Ca", 0.3122, 0.4662, 0.9319], ["O", 0.5667, 0.8913, 0.5824], ["O", 0.4055, 0.1189, 0.8236], ["O", 0.0317, 0.1789, 0.7733], ["Ca", 0.8842, 0.1178, 0.1026], ["Ca", 0.9308, 0.3403, 0.8367], ["Ca", 0.0533, 0.8048, 0.6333], ["O", 0.4614, 0.5989, 0.2782], ["Ca", 0.3764, 0.0796, 0.2694], ["O", 0.0575, 0.1937, 0.1186], ["O", 0.2468, 0.6981, 0.3561], ["Ca", 0.8912, 0.8537, 0.1623], ["O", 0.9437, 0.5153, 0.7628], ["Ca", 0.5658, 0.8464, 0.2225], ["Ca", 0.5919, 0.1401, 0.1451], ["O", 0.9459, 0.7193, 0.3007], ["O", 0.7027, 0.9767, 0.147], ["O", 0.3716, 0.0246, 0.489], ["O", 0.4467, 0.7839, 0.0758], ["Ca", 0.2879, 0.9817, 0.7538], ["Al", 0.5363, 0.3899, 0.9746], ["O", 0.8646, 0.1119, 0.4895], ["Ca", 0.8506, 0.6804, 0.8455], ["Ca", 0.8858, 0.0503, 0.8152], ["Al", 0.8172, 0.7414, 0.373], ["O", 0.4313, 0.6105, 0.5213], ["O", 0.0763, 0.2461, 0.4293], ["Ca", 0.2543, 0.7251, 0.8303], ["Ca", 0.67, 0.2372, 0.8328], ["O", 0.821, 0.8808, 0.4369], ["Ca", 0.721, 0.2262, 0.5703], ["O", 0.7203, 0.6413, 0.7091], ["O", 0.696, 0.0449, 0.8153], ["Ca", 0.3889, 0.2804, 0.7258], ["Ca", 0.2896, 0.9212, 0.0555], ["O", 0.4528, 0.4643, 0.0699], ["O", 0.2839, 0.2347, 0.318], ["O", 0.2897, 0.3067, 0.5575], ["Ca", 0.7152, 0.9175, 0.9592], ["Al", 0.0732, 0.5742, 0.7237], ["O", 0.4147, 0.077, 0.081], ["O", 0.4264, 0.6467, 0.8572], ["Al", 0.933, 0.9843, 0.4324], ["O", 0.9677, 0.4556, 0.2873], ["Ca", 0.4406, 0.7556, 0.6523], ["Ca", 0.2682, 0.5135, 0.5697], ["Al", 0.4875, 0.7673, 0.929], ["Ca", 0.0683, 0.5982, 0.9913], ["Al", 0.6656, 0.3379, 0.2988], ["Ca", 0.1142, 0.1073, 0.2749], ["Ca", 0.9038, 0.3023, 0.3681], ["O", 0.7129, 0.7231, 0.2606], ["O", 0.0801, 0.6057, 0.5765], ["O", 0.7765, 0.65, 0.4815], ["Ca", 0.0389, 0.8523, 0.93], ["Ca", 0.3698, 0.4121, 0.2366], ["O", 0.7193, 0.368, 0.4377], ["O", 0.2539, 0.8186, 0.6514], ["Ca", 0.0796, 0.5909, 0.3784], ["O", 0.4867, 0.3991, 0.8325], ["O", 0.8925, 0.8608, 0.7405], ["O", 0.4457, 0.8154, 0.3895], ["O", 0.2239, 0.4541, 0.385], ["Al", 0.4068, 0.1728, 0.9641], ["Ca", 0.7458, 0.8068, 0.6163], ["O", 0.2119, 0.5099, 0.0981], ["O", 0.1807, 0.9805, 0.9041], ["O", 0.9024, 0.9669, 0.9932], ["Ca", 0.1338, 0.1617, 0.9413], ["O", 0.0633, 0.7031, 0.8049], ["O", 0.4357, 0.8711, 0.8298], ["Ca", 0.4411, 0.2094, 0.4697], ["Ca", 0.0859, 0.3804, 0.1556], ["Ca", 0.2923, 0.6725, 0.1565], ["O", 0.5556, 0.0163, 0.3449], ["O", 0.9369, 0.016, 0.2832], ["O", 0.636, 0.7386, 0.9403], ["O", 0.7875, 0.3284, 0.7049]]}, "structure_after_r2scan": {"lattice_angstrom": [[11.915, 0.248, -0.368], [0.248, 11.66, 0.03], [-0.368, 0.03, 11.322]], "sites_fractional": [["O", 0.7567, 0.2458, 0.2531], ["Al", 0.506, 0.9337, 0.4495], ["Ca", 0.0559, 0.166, 0.6092], ["Ca", 0.8465, 0.6176, 0.1801], ["Al", 0.4009, 0.6829, 0.3748], ["O", 0.2306, 0.5058, 0.7413], ["O", 0.2017, 0.9572, 0.2414], ["Al", 0.2217, 0.3187, 0.4096], ["Ca", 0.5837, 0.4935, 0.7575], ["O", 0.0848, 0.9795, 0.5194], ["Ca", 0.5518, 0.0136, 0.7166], ["O", 0.6282, 0.4609, 0.9664], ["Ca", 0.5426, 0.5877, 0.1039], ["Ca", 0.6434, 0.6004, 0.3974], ["O", 0.8841, 0.4932, 0.0094], ["O", 0.5235, 0.2339, 0.0023], ["Ca", 0.821, 0.5227, 0.6258], ["O", 0.1344, 0.7601, 0.0671], ["O", 0.5575, 0.1976, 0.6303], ["Ca", 0.7705, 0.3766, 0.0844], ["O", 0.6767, 0.4859, 0.2291], ["Ca", 0.7498, 0.0443, 0.3404], ["Ca", 0.2462, 0.8776, 0.4468], ["O", 0.8787, 0.7416, 0.0066], ["O", 0.2742, 0.2235, 0.9716], ["O", 0.54, 0.2977, 0.3136], ["O", 0.8045, 0.2314, 0.9636], ["Ca", 0.267, 0.4073, 0.9179], ["O", 0.5937, 0.8848, 0.5687], ["O", 0.4104, 0.107, 0.8158], ["O", 0.0156, 0.1955, 0.7923], ["Ca", 0.874, 0.1228, 0.1167], ["Ca", 0.9063, 0.3495, 0.8539], ["Ca", 0.0696, 0.8007, 0.6288], ["O", 0.4431, 0.5946, 0.2617], ["Ca", 0.3592, 0.0464, 0.2655], ["O", 0.0381, 0.2135, 0.1348], ["O", 0.2538, 0.6907, 0.3757], ["Ca", 0.0192, 0.8681, 0.1778], ["O", 0.9739, 0.4923, 0.751], ["Ca", 0.5834, 0.8622, 0.1878], ["Ca", 0.5833, 0.1475, 0.169], ["O", 0.9507, 0.7384, 0.3034], ["O", 0.7091, 0.9994, 0.1499], ["O", 0.3855, 0.0122, 0.4948], ["O", 0.3885, 0.7402, 0.0207], ["Ca", 0.3041, 0.957, 0.7515], ["Al", 0.5048, 0.3829, 0.9702], ["O", 0.8818, 0.1333, 0.5144], ["Ca", 0.7522, 0.6265, 0.9153], ["Ca", 0.8866, 0.0587, 0.812], ["Al", 0.8314, 0.766, 0.384], ["O", 0.466, 0.6185, 0.5059], ["O", 0.0922, 0.2622, 0.4414], ["Ca", 0.2828, 0.683, 0.8202], ["Ca", 0.6526, 0.2184, 0.8494], ["O", 0.8426, 0.8993, 0.4584], ["Ca", 0.7265, 0.249, 0.5827], ["O", 0.7008, 0.6463, 0.7215], ["O", 0.7069, 0.0289, 0.8232], ["Ca", 0.3888, 0.2621, 0.7002], ["Ca", 0.2715, 0.8922, 0.0585], ["O", 0.4117, 0.4524, 0.0598], ["O", 0.2925, 0.2186, 0.3177], ["O", 0.3215, 0.3395, 0.5273], ["Ca", 0.7607, 0.9032, 0.9851], ["Al", 0.0911, 0.5603, 0.7092], ["O", 0.4246, 0.0396, 0.085], ["O", 0.475, 0.64, 0.8241], ["Al", 0.9477, 0.0031, 0.4565], ["O", 0.9497, 0.4725, 0.2754], ["Ca", 0.4989, 0.7419, 0.6569], ["Ca", 0.2849, 0.5454, 0.5491], ["Al", 0.4944, 0.76, 0.9183], ["Ca", 0.0226, 0.6087, 0.9627], ["Al", 0.6714, 0.359, 0.3149], ["Ca", 0.1109, 0.1203, 0.2925], ["Ca", 0.9118, 0.3179, 0.3742], ["O", 0.7128, 0.7447, 0.2836], ["O", 0.0891, 0.6055, 0.5612], ["O", 0.8044, 0.6707, 0.4973], ["Ca", 0.0314, 0.8473, 0.9014], ["Ca", 0.3836, 0.4, 0.2458], ["O", 0.7382, 0.396, 0.4541], ["O", 0.2738, 0.7927, 0.6443], ["Ca", 0.0754, 0.595, 0.3677], ["O", 0.4542, 0.3793, 0.824], ["O", 0.9294, 0.889, 0.7267], ["O", 0.4486, 0.8259, 0.3548], ["O", 0.2087, 0.4461, 0.324], ["Al", 0.4005, 0.143, 0.9663], ["Ca", 0.7727, 0.816, 0.6369], ["O", 0.1652, 0.5024, 0.0409], ["O", 0.187, 0.9574, 0.8916], ["O", 0.9453, 0.9897, 0.0002], ["Ca", 0.1116, 0.1306, 0.9626], ["O", 0.0923, 0.6889, 0.7958], ["O", 0.4695, 0.8684, 0.8129], ["Ca", 0.4564, 0.1984, 0.4554], ["Ca", 0.0767, 0.3944, 0.1606], ["Ca", 0.2671, 0.6317, 0.1378], ["O", 0.5566, 0.0307, 0.3439], ["O", 0.9446, 0.0319, 0.3021], ["O", 0.6209, 0.7543, 0.0101], ["O", 0.7432, 0.3663, 0.7303]]}, "run_times": ["r²SCAN and HSE06 on the channel's crystal in our DFT code (8 atoms): 40 s on 16 vCPUs (AMD EPYC).", "melt and quench of the insulator on the channel with PET-MAD, 10 runs (230 atoms): 510 to 1,354 s each on 16 vCPUs (AMD EPYC, Intel Xeon).", "r²SCAN relaxation of the stack in our DFT code, 10 runs (230 atoms): 364 to 640 s each on 16 vCPUs (Intel Xeon).", "melt, quench and vibrations of the glass with PET-MAD, on its energy's gradient, 6 runs (105 atoms): 3,634 to 4,591 s each on 4 vCPUs (AMD EPYC).", "r²SCAN relaxation of the glass in our DFT code, 6 runs (105 atoms): 184 to 454 s each on 16 vCPUs (AMD EPYC, Intel Xeon).", "levels of the glass in our DFT code, once with HSE06 and twice with dielectric-dependent PBE0, 6 runs (105 atoms): 200 to 403 s each on 16 vCPUs (AMD EPYC, Intel Xeon)."]}